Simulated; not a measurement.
{"formula": "RbTiO(PO4)", "space_group": "Pna2_1", "property": "relaxed structure and ground state", "method": {"name": "optB88-vdW", "program": "VASP 6.6.1", "in_general": "The crystal is relaxed with density functional theory in VASP, a plane-wave PAW code, using optB88-vdW, a nonlocal van der Waals functional, with spin. DFT starts from a learned potential's guess (PET-MAD or PET-OMat) where that lies near the starting structure, and from the starting structure too where the guess goes far. A few collinear magnetic orders are tried wherever a moment survives, and the relaxation keeps the starting symmetry unless such an order lowers it. All this is at 0 K, for perfectly ordered crystals, without zero-point energy, spin–orbit coupling or a Hubbard U. VASP gives the energies, forces and stresses, and our own optimiser moves the atoms and the cell, with the stress corrected for the finite cutoff."}, "values": {"volume_Å3_per_atom": 14.09, "density_g_per_cm3": 3.6, "formation_energy_eV_per_atom": -2.817, "band_gap_eV": 3.1, "least_direct_gap_eV": 3.1, "magnetic_order": "none"}, "structure": {"cell": {"a": 13.024, "b": 6.545, "c": 10.577}, "sites": [["Rb", "4a", 0.1066, 0.1913, 0], ["Rb", "4a", 0.1151, 0.7831, 0.2476], ["Ti", "4a", 0.1281, 0.4991, 0.5703], ["Ti", "4a", 0.2467, 0.7625, 0.8199], ["P", "4a", 0.0005, 0.3327, 0.3154], ["P", "4a", 0.1796, 0.0032, 0.563], ["O", "4a", 0.0129, 0.4798, 0.4276], ["O", "4a", 0.0131, 0.5408, 0.6916], ["O", "4a", 0.0949, 0.8078, 0.8368], ["O", "4a", 0.0983, 0.2, 0.2951], ["O", "4a", 0.1119, 0.1922, 0.592], ["O", "4a", 0.1134, 0.8136, 0.5318], ["O", "4a", 0.2202, 0.4601, 0.4332], ["O", "4a", 0.2225, 0.5507, 0.6869], ["O", "4a", 0.2486, 0.4604, 0.1773], ["O", "4a", 0.2479, 0.544, 0.9479]], "relaxed_in": "optB88-vdW", "starting_structure": "a measured one from the Crystallography Open Database", "before_relaxation": {"space_group": "Pna2_1", "cell": {"a": 12.963, "b": 6.503, "c": 10.561}, "sites": [["Rb", "4a", 0.1055, 0.1921, 0], ["Rb", "4a", 0.115, 0.7835, 0.2488], ["Ti", "4a", 0.1271, 0.4997, 0.5745], ["Ti", "4a", 0.2483, 0.768, 0.8231], ["P", "4a", 0.0003, 0.3331, 0.3169], ["P", "4a", 0.1799, 0.0019, 0.5623], ["O", "4a", 0.0145, 0.4791, 0.4286], ["O", "4a", 0.0136, 0.5389, 0.6943], ["O", "4a", 0.0945, 0.8062, 0.8376], ["O", "4a", 0.0981, 0.2018, 0.2952], ["O", "4a", 0.1129, 0.1904, 0.5901], ["O", "4a", 0.1138, 0.8115, 0.5322], ["O", "4a", 0.222, 0.4607, 0.4315], ["O", "4a", 0.2226, 0.5451, 0.6845], ["O", "4a", 0.2479, 0.4579, 0.1743], ["O", "4a", 0.249, 0.5437, 0.9474]]}}, "measured": ["Measured at 293 K: a = 12.963 Å, b = 6.503 Å and c = 10.561 Å (Norberg et al., Acta Crystallographica B, 2003; COD 2103975). The relaxed volume is 1.3% larger. In the measured cell, the relaxed fractional coordinates put every atom within 0.06 Å of its measured place."], "notes_on_the_results": {"notes": ["Relaxed RbTiO(PO₄): space group Pna2_1, 64 atoms in the primitive cell, 14.09 Å³ per atom, 3.60 g/cm³", "Neighbours: Rb1 and Rb2 have 9 O at 2.76 to 3.39 Å [more O from 3.75 Å]. Ti1 and Ti2 have 6 O at 1.77 to 2.13 Å [TiO₆ octahedron, uneven bonds, angles 82 to 100°]. P1 and P2 have 4 O at 1.54 to 1.56 Å. O1, O6, O9 and O10 have 1 P at 1.54 to 1.56 Å, 1 Ti at 1.97 to 2.13 Å (P–O–Ti 131 to 134°) and 2 Rb at 2.76 to 3.25 Å. O2 and O4 have 1 P at 1.56 Å, 1 Ti at 1.99 to 2.08 Å (P–O–Ti 132 to 134°) and 2 Rb (1 at 2.76 to 2.78 and 1 at 3.10 to 3.12 Å). O3 and O5 have 1 P at 1.55 to 1.56 Å, 1 Ti at 2.01 to 2.03 Å (P–O–Ti 133 to 135°) and 1 Rb at 3.05 to 3.39 Å. O7 has 2 Ti at 1.82 and 1.90 Å (139° apart) and 2 Rb at 2.81 and 3.19 Å. O8 has 2 Ti at 1.77 and 2.00 Å (137° apart) and 2 Rb at 2.82 and 3.12 Å. The shortest Rb–P distance is 3.38 Å, Ti–Ti 3.48 Å, Rb–Ti 3.70 Å and Rb–Rb 3.74 Å.", "Formation energy: −2.817 eV per atom, from bcc Rb (space group Im-3m), hcp Ti (space group P6_3/mmc), black P (space group Cmce; measured enthalpies start from red P or else from white P, which lies higher) and O₂ molecules.", "Magnetism: no moments survive from a start with parallel spins.", "Band gap (optB88-vdW): 3.10 eV, direct, at the zone-boundary point k = (0, 0.5, 0.5). The conduction bands are as low at Γ, to within 0.01 eV. Here k is in the reciprocal axes of the conventional cell."]}, "run_times": {"this_calculation": ["The learned potential PET-MAD, first guess at the structure, which DFT may not use (64 atoms): 24 s on 4 vCPUs (Intel Xeon).", "VASP, optB88-vdW single point, 2 runs (64 atoms): 14 min (8 k-points, spin-polarised, light settings) and 18 min (24 k-points) on 32 vCPUs (AMD EPYC).", "The learned potential PET-OMat, finite-difference Hessian to precondition DFT's relaxation (64 atoms): 21 s on 4 vCPUs (Intel Xeon).", "VASP, optB88-vdW relaxation (64 atoms, 8 k-points, 4 steps): 18 min on 32 vCPUs (AMD EPYC).", "VASP, optB88-vdW single point with band energies (64 atoms, 12 k-points, bands at 74 k-points): 1.9 h on 32 vCPUs (AMD EPYC).", "Together these used 86 vCPU-hours."]}}